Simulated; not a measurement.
{"formula": "BaAg4In", "space_group": "F-43m", "property": "optical response and colour of a metal", "method": {"name": "r²SCAN", "program": "dft", "known_error": "In our tests on 21 metals, its reflectance near 633 nm missed the measured one by 4 percentage points in the median, but by 19 to 28 in copper, TiN and AuAl₂, and in an earlier test by 38 in VN."}, "notes": ["The spectrum is that of independent particles, without local fields or spin–orbit coupling. The free electrons' damping isn't calculated, but taken as 0.1 eV. The transitions between bands are smeared by 0.1 eV, and their lifetimes, which would smooth peaks and dips, are left out.", "A reflectance is a flat surface's at normal incidence, and the colour is that of its mirror reflection in daylight. They and ε are means over polarisations. The film is free-standing and has that mean ε, and the sunlight is AM1.5G. The sphere is far smaller than the wavelength, and a value for a range is a mean over photon energy.", "r²SCAN puts the filled d bands of Ag too high, so any transitions from them begin too low, in a true metal by some tenths of an eV.", "The lowest plasmon is taken as the first energy at which ε₁ rises through zero with an ε₂ under 2, or under 5 if that zero is sharp. The strongest peak of energy loss can lie far higher. Over 8 eV ε₁ often grazes zero, so the plasmon can be many eV wide, and another zero could have counted. Its energy hasn't been tested against measurement."], "values": {"unscreened_plasma_energy_of_free_electrons_eV": 4.46, "lowest_plasmon_eV": 8.98, "interband_onset_eV": null, "reflectance_percent": {"450 nm": 61, "550 nm": 71, "633 nm": 66, "650 nm": 65}, "permittivity_at_633_nm": {"ε1": -9.9, "ε2": 26}, "interband_ε2": {"0.5 eV": 55, "0.75 eV": 55, "1 eV": 21, "1.25 eV": 22, "1.5 eV": 26, "2 eV": 25, "3 eV": 6.8, "5 eV": 2.9}, "plasmonic_quality_−ε1/ε2_at_633_nm": 0.38, "colour_CIELAB": {"L*": 87, "a*": -5, "b*": 6, "C*": 8}, "sunlight_absorbed_by_an_opaque_piece_percent": 36, "daylight_through_a_10_nm_film_percent": 23, "absorption_of_a_small_sphere_in_water_um2_per_um3": {"400 to 700 nm": 22, "700 to 1350 nm": 5.4}, "mean_interband_ε2_from_800_to_2500_nm": 35}, "structure": {"cell": {"a": 8.167}, "sites": [["Ba", "4a", 0, 0, 0], ["Ag", "16e", 0.6238, 0.6238, 0.6238], ["In", "4c", 0.25, 0.25, 0.25]], "relaxed_in": "r²SCAN", "starting_structure": "a calculated one from the Alexandria database"}, "ground_state": {"method": "r²SCAN", "program": "dft", "energy_above_hull_meV_per_atom": 63, "magnetic_order": "none"}, "notes_on_the_results": {"notes": ["The mean ε₁ first rises through zero at 1.34 eV, but with an ε₂ of 23 that is too damped to count as a plasmon. The lowest zero that is sharp, or has little loss, is the plasmon at 8.98 eV.", "Up to 8 eV, the mean ε₂ of the transitions between bands has local peaks of 61 at 0.6 eV, 29 at 1.7 eV and 3.9 at 7.1 eV. It is already over 1 at 0.3 eV, the lowest energy that is looked at, so no onset is given. A clear window, in which it stays under 1 just above the plasmon, is looked for only where the plasmon lies under 5 eV.", "Between 0.5 and 5 eV, a small sphere of it in water absorbs with its most prominent peak at 4.64 eV, where its cross-section for each volume is 131 μm² per μm³ and ε is −2.3 + 3.3i. The sphere's plasmon needs ε₁ near −3.5 and a small ε₂."]}, "run_times": {"this_property": ["r²SCAN single point with independent-particle optics (6 atoms, 432 k-points, 94 bands, k·p interpolation between the k-points): 39 s on 4 vCPUs (AMD EPYC)."]}}